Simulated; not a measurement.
{"material": "amorphous SiO₂/largely crystalline HfO₂ with an oxide layer of 50% Li and 50% Mg", "family": "dipole layers between amorphous silica and largely crystalline hafnia", "design": {"dopant": "Li", "codopant": "Mg", "share": 50}, "added_cations_1e14_per_cm2": {"Li": 3.63, "Mg": 3.63}, "method": "Learned potentials made this structure. NEP89 quenched the two films, and PET-MAD relaxed them, and then, with every mass set to 25 u, melted the middle of the stack at 5000 K, held it at 3200 K for 4.5 ps, cooled it to 1400 K in 9 ps and then to 100 K, and relaxed it. r²SCAN at 500 eV (PAW, Γ point, dipole correction) then relaxed it for up to 12 steps, towards 0.12 eV/Å. Atoms tagged 0 stayed where the potentials put them, and those tagged 2 moved as one body. The undoped stacks' and crystalline oxides' values were calculated beforehand in the DFT code, with the same PAW files. A threshold shift is the vacuum step of a blank, which is the same stack with a layer of HfO₂, less this stack's.", "check_against_measurements": "This method missed its check: for six elements, differences between mean shifts were 0.32 V off, where 0.25 was allowed and predicting no change gives 0.44. That supports a large change's direction, and not its size. The other quantities are unchecked. No measured shift was compared for Li.", "limits": "There is no silicon channel, gate metal or fixed charge, and the layer was put at the interface by hand. The potentials have no explicit long-range electrostatics. PET-MAD's energies favour large dipoles more than r²SCAN's do, so it probably exaggerates differences between layers. The slab's free faces can set its gap. The melt's height is fixed by an assumed volume for each oxide, which the added thickness mostly repeats.", "note": "This is one small glass. Its step scatters from glass to glass by 0.6 to 1.2 V, depending on the layer, so only the mean of many is a prediction. A state's shares are as the DFT code divides it among the atoms, and another division would give other shares.", "zero_of_the_shifts": "The blank only adds HfO₂ to HfO₂, which should shift nothing, yet its vacuum step lies 0.26 ± 0.05 V from that of the stack with no layer, for an unknown cause. So the zero of these shifts is unsure by about that much, and those from the blank were mostly more negative than the measured ones.", "threshold_shift_of_all_cells_V": {"mean": -0.678, "standard_error": 0.085, "cells": 128, "mean_from_the_stack_with_no_layer": -0.414}, "r2SCAN": {"vacuum_step_hafnia_less_silica_eV": 0.254, "slab_gap_eV": 3.68, "highest_filled_state_shares": {"O": 0.96, "Si": 0.0, "Hf": 0.04, "Mg": 0.0, "Li": 0.0}, "lowest_empty_state_shares": {"O": 0.63, "Si": 0.33, "Hf": 0.02, "Mg": 0.0, "Li": 0.01}, "threshold_shift_V": -1.847, "largest_force_left_eV_per_angstrom": 0.105, "dopants": {"Li": {"effective_coordination_number": 2.95, "oxygen_bond_angstrom": 1.953, "share_of_its_oxygens_on_Si": 0.92, "share_of_its_oxygens_on_Hf": 0.5}, "Mg": {"effective_coordination_number": 4.4, "oxygen_bond_angstrom": 1.999, "share_of_its_oxygens_on_Si": 0.35, "share_of_its_oxygens_on_Hf": 0.88}}, "Si_O_Si_bridges": 38, "oxygens_on_one_Si": 20, "O_O_bonds": 0}, "structure_from_the_learned_potentials": {"cell_angstrom": [10.5, 10.5, 28.0], "elements": "O O O Si O O Si O O Si Si Si O O Si Si O Si O Si O Si Si Si O O Si O Si O O O Si Si O O Si O O Si O O Si O O O O O O O O O O Si O Si Si O O Si O O O O O O O O Si O O O O O O O Hf Hf Hf Hf Hf Hf O Hf O Hf O O O O Hf O Hf O O O Hf O O Hf O O O O O O Hf Hf O O O O Hf Hf O O O O O O O O O O Hf O O O O O Hf Hf Hf Hf O Hf O Hf O O O O O Hf O O Mg Li Li Li Mg Mg Li Mg O O O O", "tags": "10010000100000111011110111110010001010000100001011110011000110000111010121122221211111121222112222112211111121212121211121222121221122221212122111111111111111", "positions_angstrom": [[9.436, 2.867, 14.758], [1.394, 6.51, 7.569], [8.62, 4.161, 5.311], [0.938, 5.54, 10.476], [8.257, 10.079, 8.851], [5.277, 7.773, 5.783], [3.845, 8.242, 6.351], [9.301, 0.424, 6.749], [2.91, 8.662, 12.855], [4.896, 7.31, 9.062], [1.675, 0.043, 8.937], [8.517, 4.153, 8.439], [9.757, 8.275, 7.483], [2.667, 0.768, 7.9], [7.138, 9.451, 10.118], [6.895, 1.914, 11.264], [3.793, 4.644, 11.876], [6.628, 7.547, 6.637], [4.528, 5.922, 9.765], [1.936, 0.64, 15.153], [4.073, 2.93, 10.049], [9.076, 9.216, 12.265], [4.367, 3.67, 6.354], [7.574, 9.408, 15.025], [9.434, 5.958, 15.157], [2.206, 4.863, 9.701], [8.894, 4.22, 11.241], [8.056, 8.572, 11.167], [2.022, 5.938, 6.186], [6.277, 7.185, 8.204], [5.667, 8.664, 9.922], [3.202, 4.806, 6.22], [3.911, 0.792, 6.889], [8.727, 9.536, 7.4], [6.488, 2.405, 9.743], [3.847, 7.892, 7.955], [0.373, 3.444, 15.178], [3.892, 2.138, 5.931], [4.679, 3.568, 7.943], [0.535, 7.675, 8.289], [0.061, 2.708, 6.48], [10.424, 4.26, 10.657], [7.195, 4.681, 5.982], [7.486, 8.92, 6.569], [1.434, 8.998, 8.533], [0.747, 5.16, 5.469], [8.516, 9.763, 13.716], [3.81, 9.864, 6.108], [0.282, 6.868, 9.711], [6.971, 0.303, 10.999], [9.905, 10.494, 11.681], [1.144, 0.178, 13.822], [7.202, 4.192, 7.519], [10.064, 4.243, 6.131], [8.752, 5.06, 12.58], [3.047, 7.83, 14.234], [5.148, 2.332, 8.872], [7.341, 6.294, 5.92], [0.371, 0.977, 8.736], [3.69, 4.537, 10.274], [2.03, 0.011, 10.505], [2.702, 7.331, 5.597], [9.688, 4.899, 7.582], [8.979, 2.593, 8.556], [5.714, 4.137, 5.504], [1.373, 5.994, 11.949], [3.498, 0.988, 15.014], [8.117, 4.746, 9.887], [9.943, 1.676, 7.604], [8.429, 2.607, 11.42], [5.21, 1.019, 7.885], [6.042, 2.199, 12.556], [9.952, 0.892, 22.689], [4.233, 6.635, 14.158], [10.087, 4.739, 19.039], [1.203, 3.285, 20.673], [2.955, 4.702, 21.154], [1.203, 2.039, 22.261], [8.208, 7.284, 22.264], [9.392, 5.794, 17.107], [6.455, 4.703, 21.153], [5.784, 6.641, 15.537], [0.929, 4.323, 13.936], [8.452, 8.544, 18.396], [7.073, 2.1, 18.209], [6.494, 0.466, 17.258], [6.175, 4.88, 18.957], [8.214, 8.533, 20.681], [2.622, 9.926, 19.032], [1.204, 5.812, 20.874], [9.955, 9.948, 21.167], [1.206, 8.534, 20.681], [1.219, 3.62, 18.497], [7.74, 6.912, 17.428], [9.958, 8.58, 22.643], [2.954, 8.582, 22.637], [8.204, 2.037, 22.259], [2.952, 3.335, 22.629], [5.507, 2.269, 16.24], [6.441, 3.806, 17.234], [9.953, 3.333, 22.634], [4.703, 0.564, 20.87], [9.999, 9.878, 19.0], [10.189, 7.365, 18.119], [5.049, 7.396, 17.233], [4.448, 4.652, 16.953], [3.536, 8.932, 17.449], [2.669, 5.188, 13.458], [4.706, 5.816, 20.866], [3.387, 8.733, 15.477], [6.452, 3.333, 22.625], [2.807, 4.765, 19.082], [2.952, 9.95, 21.163], [3.609, 2.748, 16.134], [2.959, 6.139, 22.682], [0.645, 4.272, 16.597], [8.206, 0.56, 20.875], [6.506, 0.088, 15.172], [1.553, 10.287, 16.509], [6.895, 9.767, 18.875], [2.954, 0.894, 22.685], [10.327, 8.21, 12.575], [1.202, 0.562, 20.876], [4.701, 3.29, 20.67], [6.454, 9.951, 21.162], [8.386, 4.059, 17.182], [6.456, 6.14, 22.681], [2.91, 7.294, 18.49], [8.21, 3.285, 20.672], [8.206, 5.813, 20.87], [1.334, 9.624, 12.164], [4.414, 5.891, 18.548], [4.702, 2.04, 22.255], [4.707, 7.286, 22.26], [9.955, 6.138, 22.686], [9.956, 4.7, 21.158], [8.231, 9.556, 16.544], [1.206, 7.285, 22.265], [3.626, 3.762, 14.427], [6.457, 8.582, 22.634], [10.427, 2.063, 18.529], [4.705, 8.538, 20.678], [6.452, 0.893, 22.683], [1.076, 0.452, 18.357], [4.68, 10.468, 17.509], [2.49, 2.186, 17.804], [10.432, 6.321, 13.485], [9.593, 1.313, 10.357], [9.516, 1.204, 13.715], [4.745, 3.377, 12.879], [8.312, 4.487, 14.425], [8.727, 2.908, 18.807], [5.382, 1.154, 14.213], [1.185, 7.182, 19.254], [1.773, 6.841, 14.389], [1.402, 2.184, 15.415], [6.625, 4.888, 15.361], [6.942, 7.959, 14.724]]}, "structure_after_r2SCAN": {"cell_angstrom": [10.5, 10.5, 28.0], "elements": "O O O Si O O Si O O Si Si Si O O Si Si O Si O Si O Si Si Si O O Si O Si O O O Si Si O O Si O O Si O O Si O O O O O O O O O O Si O Si Si O O Si O O O O O O O O Si O O O O O O O Hf Hf Hf Hf Hf Hf O Hf O Hf O O O O Hf O Hf O O O Hf O O Hf O O O O O O Hf Hf O O O O Hf Hf O O O O O O O O O O Hf O O O O O Hf Hf Hf Hf O Hf O Hf O O O O O Hf O O Mg Li Li Li Mg Mg Li Mg O O O O", "tags": "10010000100000111011110111110010001010000100001011110011000110000111010121122221211111121222112222112211111121212121211121222121221122221212122111111111111111", "positions_angstrom": [[9.405, 2.961, 14.602], [1.394, 6.51, 7.569], [8.62, 4.161, 5.311], [0.944, 5.537, 10.446], [8.257, 10.079, 8.851], [5.277, 7.773, 5.783], [3.845, 8.242, 6.351], [9.301, 0.424, 6.749], [2.949, 8.647, 12.709], [4.896, 7.31, 9.062], [1.675, 0.043, 8.937], [8.517, 4.153, 8.439], [9.757, 8.275, 7.483], [2.667, 0.768, 7.9], [7.118, 9.469, 10.116], [6.893, 1.945, 11.23], [3.836, 4.686, 11.849], [6.628, 7.547, 6.637], [4.523, 5.91, 9.722], [1.902, 0.721, 15.008], [4.07, 2.914, 10.037], [9.109, 9.278, 12.178], [4.367, 3.67, 6.354], [7.579, 9.625, 14.835], [9.376, 6.052, 15.01], [2.207, 4.838, 9.68], [8.893, 4.229, 11.216], [8.039, 8.598, 11.154], [2.022, 5.938, 6.186], [6.277, 7.185, 8.204], [5.652, 8.669, 9.912], [3.202, 4.806, 6.22], [3.911, 0.792, 6.889], [8.727, 9.536, 7.4], [6.508, 2.43, 9.701], [3.847, 7.892, 7.955], [0.337, 3.539, 15.034], [3.892, 2.138, 5.931], [4.679, 3.568, 7.943], [0.535, 7.675, 8.289], [0.061, 2.708, 6.48], [10.428, 4.263, 10.645], [7.195, 4.681, 5.982], [7.486, 8.92, 6.569], [1.434, 8.998, 8.533], [0.747, 5.16, 5.469], [8.584, 9.991, 13.576], [3.81, 9.864, 6.108], [0.255, 6.85, 9.681], [6.92, 0.33, 10.975], [9.962, 10.464, 11.471], [1.129, 0.239, 13.675], [7.202, 4.192, 7.519], [10.064, 4.243, 6.131], [8.702, 5.097, 12.514], [3.112, 7.905, 14.148], [5.148, 2.332, 8.872], [7.341, 6.294, 5.92], [0.371, 0.977, 8.736], [3.696, 4.529, 10.261], [2.105, 0.037, 10.472], [2.702, 7.331, 5.597], [9.688, 4.899, 7.582], [8.979, 2.593, 8.556], [5.714, 4.137, 5.504], [1.4, 6.061, 11.88], [3.447, 1.102, 14.85], [8.115, 4.761, 9.867], [9.943, 1.676, 7.604], [8.442, 2.61, 11.381], [5.21, 1.019, 7.885], [6.026, 2.303, 12.488], [9.825, 1.076, 22.499], [4.31, 6.76, 14.142], [9.955, 4.874, 18.848], [1.076, 3.469, 20.483], [2.828, 4.886, 20.964], [1.075, 2.224, 22.071], [8.081, 7.468, 22.074], [9.298, 5.908, 16.948], [6.327, 4.887, 20.963], [6.004, 6.869, 15.506], [0.927, 4.434, 13.823], [8.349, 8.731, 18.215], [6.969, 2.248, 18.073], [6.414, 0.637, 17.063], [6.098, 5.106, 18.765], [8.087, 8.718, 20.491], [2.532, 10.086, 18.856], [1.077, 5.997, 20.684], [9.828, 10.132, 20.977], [1.079, 8.718, 20.49], [1.102, 3.757, 18.342], [7.598, 7.09, 17.06], [9.831, 8.764, 22.453], [2.827, 8.766, 22.447], [8.077, 2.221, 22.069], [2.825, 3.519, 22.439], [5.46, 2.385, 16.073], [6.328, 3.933, 17.098], [9.826, 3.517, 22.444], [4.576, 0.748, 20.68], [9.872, 10.025, 18.792], [10.007, 7.474, 18.01], [4.937, 7.534, 17.063], [4.312, 4.661, 16.893], [3.449, 9.086, 17.284], [2.703, 5.29, 13.411], [4.578, 6.001, 20.676], [3.323, 8.953, 15.3], [6.324, 3.518, 22.435], [2.65, 4.947, 18.903], [2.825, 10.134, 20.973], [3.554, 2.816, 16.052], [2.832, 6.324, 22.492], [0.555, 4.391, 16.44], [8.079, 0.744, 20.684], [6.471, 0.264, 14.966], [1.486, 10.388, 16.365], [6.778, 9.914, 18.67], [2.826, 1.078, 22.495], [10.321, 8.252, 12.548], [1.074, 0.746, 20.686], [4.574, 3.474, 20.48], [6.326, 10.135, 20.972], [8.278, 4.194, 16.991], [6.328, 6.324, 22.491], [2.786, 7.448, 18.299], [8.082, 3.469, 20.482], [8.079, 5.997, 20.68], [1.366, 9.616, 12.087], [4.28, 6.028, 18.366], [4.575, 2.224, 22.065], [4.58, 7.47, 22.07], [9.827, 6.322, 22.496], [9.828, 4.884, 20.968], [8.195, 9.751, 16.369], [1.078, 7.469, 22.075], [3.59, 3.857, 14.378], [6.329, 8.766, 22.444], [10.312, 2.198, 18.374], [4.578, 8.723, 20.488], [6.324, 1.078, 22.493], [0.982, 0.605, 18.19], [4.598, 10.627, 17.301], [2.365, 2.3, 17.689], [10.459, 6.383, 13.419], [9.626, 1.375, 10.319], [9.554, 1.313, 13.611], [4.92, 3.633, 12.988], [8.243, 4.555, 14.348], [8.628, 3.066, 18.64], [5.237, 1.194, 14.002], [1.071, 7.352, 19.076], [1.817, 6.932, 14.334], [1.333, 2.257, 15.278], [6.524, 5.007, 15.217], [6.989, 8.179, 14.465]]}, "run_times": ["melt and quench of 2 cells with the learned potential PET-MAD, 64 runs (158 atoms): 2,810 to 4,881 s each on 4 vCPUs (AMD EPYC, Intel Xeon).", "r²SCAN relaxation, 128 runs (158 atoms): 86 to 916 s each on 16 vCPUs (AMD EPYC, Intel Xeon).", "HSE06 single point, 4 runs (158 atoms): 367 to 1,049 s each on 16 vCPUs (AMD EPYC, Intel Xeon)."]}